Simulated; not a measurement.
{"title": "A matched pair for the selective deposition of Mo: Mo(C₆H₆)₂, with no inhibitor, on Mo(110) and on SiOCH", "precursor": "Mo(C₆H₆)₂ [bis(benzene)molybdenum]", "co-reactant": "H₂ [hydrogen]", "series": ["Selective deposition: each precursor, with no inhibitor, on two surfaces. The first is bare Mo(110), and the second is methylated amorphous SiO₂ (a model of SiOCH), with 2.8 Si–CH₃ and 1.4 OH per nm²", "Selective deposition: Mo(C₆H₆)₂ [bis(benzene)molybdenum], with no inhibitor, on two surfaces. The first is bare Mo(110), and the second is each member in turn"], "method": "Plane-wave PAW DFT, on periodic slabs. Learned potentials quenched any glass and proposed the poses and paths, and r²SCAN+rVV10 refined the lowest, so it gives the structures, bond lengths and charges. The other functionals' energies are single points on those structures, with hybrids only where the slab has a gap. A lower pose or path may exist, and only a few sorts of first reaction were searched.", "known_errors": "Such calculations failed our test of whether they predict a measured selectivity. A kinetic rule, which we fixed beforehand, turned their energies into a call of growth on one surface, on the other, or with no selectivity. It was right for 22 of 50 published cases (44%), where always saying “no selectivity” is right for 25. Of the 25 selective cases it got 6 and had 3 backwards, and it called 9 of the other 25 selective. Where all the functionals agreed it was right for 19 of 38. On 24 further cases it got 11, as does that same guess. This tests the slabs, the energies and that rule together, and says nothing of any one energy's accuracy. The simpler comparisons of rates that are given here weren't tested themselves, and neither they nor the methods' agreement should be read as a forecast of whether or where a film grows. Each surface is one small, ideal patch, which is taken to stay as it is. A rate is that of the most reactive site that was found, however scarce, so a face with few such sites can seem as reactive as one with many. Steps, grain boundaries, dirt, later reactions, the precursor's decomposition in the gas and the growth of nuclei are left out, so a ratio of first steps' rates isn't a film's selectivity. This method's transition states missed our check against measurements: r²SCAN+rVV10 put 18 of 19, mostly of small molecules on silicon and metals, lower against the gas than experiments do, and was off by 0.38 eV on average (76% of their mean size, or 3.7 decades in a rate at 250 °C), and rev-vdW-DF2 by 0.30 eV (59%). A second check judged r²SCAN+rVV10's mean errors by pass marks that we fixed beforehand. Its measurements are mostly of small molecules, and its desorptions mostly of weakly bound ones, near 200 K. The 55 free-energy barriers to desorption from metals were 22% off, mostly too high, which passes, but is no better than guessing one value for all (rev-vdW-DF2 was 30% off, mostly too low, and misses). Without Au and Ag r²SCAN+rVV10's error is 32%, which would miss. The 31 on bare oxides and graphite were 18% off, which passes (rev-vdW-DF2 was 29% off, and misses). The 20 prefactors of desorption were 1.5 decades off, mostly too high, which only just passes, but is no better than guessing one value for all. The 16 free-energy barriers to a first reaction on metals were 26% off, mostly too low, which misses (rev-vdW-DF2 was 26% off, mostly too low, and misses). The 14 free-energy barriers to a layer's decomposition on metals were 51% off, mostly too high, which misses, and is no better than guessing one value for all (rev-vdW-DF2 was 50% off, and misses). The worst was four times too high, in a perfect layer that left its fragments no free site, and 3 more layers gave no value. The 10 chances that a precursor reacts at a collision were 4.2 decades off, too high in 8, which misses, and is no better than guessing one value for all (rev-vdW-DF2 was 4.0 decades off, too high in 8, and misses). About half of those references are our estimates from the dose that saturates a face, whereas the calculation is for its best site. The 12 chances that H₂ or CH₄ reacts at a collision with a metal were 1.6 decades off, too high in 12, which passes (rev-vdW-DF2 was 1.0 decades off, too high in 10, and passes). The 43 full layers' densities were 27% off, which misses. On metals the outcome was right for 42 of 43 molecules that react on heating, and 18 of 27 that leave whole, which misses. Another 5 of its slowest cases hadn't ended. No rate was checked for a precursor of Mo, Ru or Hf, on a native oxide, or for any precursor on a layer. The SiOCH slab may not be in its lowest form. ", "definitions": "Energies are electronic ones, in eV, with no zero-point term. A binding energy, a top and a reaction energy count from the surface and the molecule apart, and are negative where they lie lower. A reaction's top is its highest saddle, or what stands in for one, and its products may lie higher still. Its barrier is that top above the whole molecule's bound state, as it's given. No barrier was searched between that state and the gas or a path's start, so the desorption barrier is taken as the binding's size. A reaction's values are those of the site where its path was followed, and its product may lie lower at another. A table of the fastest reaction's rates takes each method's own fastest at each temperature. A star marks what is bound to the surface, and ·H a molecule or ligand that has taken up a hydrogen.", "rates": {"about": "Rates are by transition-state theory, from each named method's energies on r²SCAN+rVV10's structures, with a value for each temperature. The spread is the range of the methods' logarithms. rev-vdW-DF2 and optB88-vdW are close kin, so their agreement shows little. Gases are ideal, with their translation, rigid rotation, symmetry number and spin. Calculated vibrations are r²SCAN+rVV10's harmonic ones, of the whole molecule and of the surface's light atoms that it engages. A small imaginary one counts as real, and any under 50 cm⁻¹ is raised to that. Estimated vibrations come from a rule of ours, which turns a gas's rigid motions into soft vibrations and is fitted to calculated ones, so their prefactors are only typical ones. On 919 calculated states, most of them outside that fit, it misses the free energy's thermal part by 12% on average (about 13-fold in a rate at 280 °C), and by far more with bulky ligands, so it's shifted to match a like calculated state where there is one. Every site is taken to cover 0.2 nm², to match the calculated one, to ignore its neighbours and to trap each molecule that strikes it while it's empty. Desorption follows from that by detailed balance. “At once” marks a constant over kT/h, about 10¹³ s⁻¹, where this theory fails and no spread is given. A reaction's rate is how fast an unreacted site is converted for good, if that were its only reaction. A product can fall back until its by-product leaves, or until a further step uses it up, which is assumed to take a second. Only the time that a site spends unreacted is counted, so a rate can exceed that step's. An H atom that splits off an arriving molecule on a metal is assumed not to return. The rate includes the wait for a molecule, so it can't exceed the collisions, and methods that all reach that limit may still differ on the barrier. Tunnelling, other conformers and a weakly bound molecule's free gliding are left out, so the spread isn't the whole error. These are single steps on an ideal face, and not rates of growth.", "celsius": [150, 250, 350], "pressures_Pa": {"precursor": 10, "co-reactant": 100}}, "surfaces": {"Mo(110)": {"is": "bare Mo(110)", "work_function_eV": {"r²SCAN+rVV10": 4.74}}, "SiOCH": {"is": "methylated amorphous SiO₂ (a model of SiOCH), with 2.8 Si–CH₃ and 1.4 OH per nm²", "note": "This is one patch of 1.5 nm² of one glass, whose sites differ from each other and from other patches'. It has strained small rings, and hollows about 5 Å deep. Its methyls are all on top, where a real low-k film also has them inside, and often pores.", "slab's_band_edges_from_the_vacuum_eV": {"r²SCAN+rVV10": {"highest_filled": -7.73, "lowest_empty": -1.43}, "HSE06-D3(BJ)": {"highest_filled": -8.57, "lowest_empty": -1.24}}}}, "precursor_on_the_clean_surfaces": {"Mo(110)": {"cell": "1.12 nm², 64 atoms before the gas, 3×3 k-points and 510 eV", "doubts": ["Some of these results are doubtful; see the notes after them."], "whole_molecule": {"held_by": "3 bonds between its Mo and the face's Mo and 15 bonds between its C and the face's Mo", "shortest_distances_Å": {"its Mo to the face's Mo": 2.44, "its C to the face's Mo": 2.16}, "its_most_stretched_bond": "Mo–C, by 128%", "bader_charge_of_the_bound_molecule_e": -2.13, "binding_energy_eV": {"r²SCAN+rVV10": -4.48, "rev-vdW-DF2": -4.0, "optB88-vdW": -3.71, "spread": "0.77 eV (17%)"}, "vibrations": "calculated"}, "fastest_reaction_by_r²SCAN+rVV10_at_250_C": {"equation": "Mo(C₆H₆)₂ → C₁₂H₁₁Mo* + H*, by C–H scission", "doubts": ["Its top is the highest structure on the lowest way through all that DFT's search calculated, and may be no true saddle.", "Some of these results are doubtful; see the notes after them."], "sort": "scission of one of its C–H bonds", "lengths_at_its_top_Å": {"C–H, parting": 1.58}, "bader_charge_of_the_gas's_atoms_at_its_end_e": -2.71, "reaction_energy_eV": {"r²SCAN+rVV10": -4.9, "rev-vdW-DF2": -4.37, "optB88-vdW": -4.07, "spread": "0.83 eV (17%)"}, "vibrations": "calculated", "log10_prefactor_per_second_at_250_C": 13.2, "notes_on_the_results": {"doubts": ["An approximate top stands in for its transition state, so its rate is rough.", "On its path the molecule comes near its periodic image, so the values include that contact."]}}, "log10_rate_of_the_fastest_reaction_per_site_per_second": {"r²SCAN+rVV10": [4.2, 4.2, 4.1], "rev-vdW-DF2": [4.2, 4.2, 4.1], "optB88-vdW": [4.2, 4.2, 4.1], "spread": [0.0, 0.0, 0.0]}, "notes_on_the_results": {"doubts": ["The bound molecule comes within 2.0 Å of its periodic image, so its energy includes that contact.", "The bound molecule has a bond far longer than in the gas (Mo–C, by 128%), so it's only loosely called whole. Its binding, and the barriers that count from it, are those of a molecule that has already opened or partly come apart."]}}, "SiOCH": {"cell": "1.45 nm², 109 atoms before the gas, 1×1 k-points and 540 eV", "whole_molecule": {"held_by": "no bond or hydrogen bond, going by distances", "shortest_distances_Å": {"its Mo to the face's H": 2.73}, "bader_charge_of_the_bound_molecule_e": 0.06, "binding_energy_eV": {"r²SCAN+rVV10": -0.76, "rev-vdW-DF2": -0.67, "optB88-vdW": -0.88, "HSE06-D3(BJ)": -0.83, "ωB97M-V": -0.82, "spread": "0.21 eV (28%)"}, "vibrations": "calculated", "desorption": {"log10_prefactor_per_second_at_250_C": 16.6, "log10_rate_constant_per_second": {"r²SCAN+rVV10": [9.1, 10.6, 11.5], "rev-vdW-DF2": [10.2, 11.4, 12.2], "optB88-vdW": [7.6, 9.3, 10.5], "HSE06-D3(BJ)": [8.2, 9.8, 10.9], "ωB97M-V": [8.4, 10.0, 11.0], "spread": [2.6, 2.1, 1.7]}}}, "fastest_reaction_by_r²SCAN+rVV10_at_250_C": {"equation": "O–H* + Mo(C₆H₆)₂ → O–Mo(C₆H₆)(C₆H₆·H)*", "doubts": ["Some of these results are doubtful; see the notes after them."], "sort": "addition of the face's O–H to its C₆H₆ ligand and its Mo", "lengths_at_its_top_Å": {"O–H, parting": 1.17, "H–C, forming": 1.46, "Mo–O, forming": 2.2}, "bader_charge_of_the_gas's_atoms_at_its_end_e": 0.74, "reaction_energy_eV": {"r²SCAN+rVV10": -0.5, "rev-vdW-DF2": -0.39, "optB88-vdW": -0.75, "HSE06-D3(BJ)": -0.4, "ωB97M-V": -0.47, "spread": "0.36 eV (72%)"}, "vibrations": "calculated", "log10_prefactor_per_second_at_250_C": 12.1, "notes_on_the_results": {"doubts": ["By r²SCAN+rVV10 at 250 °C its product mostly falls back, so its rate rests on the assumed further step, and would be higher if that is quicker."]}}, "log10_rate_of_the_fastest_reaction_per_site_per_second": {"r²SCAN+rVV10": [-9.3, -10.1, -10.6], "rev-vdW-DF2": [-10.5, -11.0, -11.5], "optB88-vdW": [-6.4, -7.6, -8.6], "HSE06-D3(BJ)": [-10.4, -11.0, -11.4], "ωB97M-V": [-12.1, -10.4, -10.8], "spread": [5.7, 3.4, 2.9]}, "other_reactions": [{"equation": "Mo(C₆H₆)₂ → Mo(C₆H₆)* + C₆H₆", "doubts": ["Its top is the highest structure on the lowest way through all that DFT's search calculated, and may be no true saddle."], "r²SCAN+rVV10": {"reaction_energy_with_the_by_product_in_the_gas_eV": 2.16}}]}}, "co_reactant_on_the_clean_surface": {"Mo(110)": {"cell": "1.12 nm², 64 atoms before the gas, 3×3 k-points and 510 eV", "whole_molecule": {"held_by": "2 bonds between its H and the face's Mo", "shortest_distances_Å": {"its H to the face's Mo": 1.88}, "its_most_stretched_bond": "H–H, by 17%", "bader_charge_of_the_bound_molecule_e": -0.17, "binding_energy_eV": {"r²SCAN+rVV10": -0.5, "rev-vdW-DF2": -0.4, "optB88-vdW": -0.35, "spread": "0.15 eV (30%)"}, "vibrations": "calculated", "desorption": {"log10_prefactor_per_second_at_250_C": 14.5, "log10_rate_constant_per_second": {"r²SCAN+rVV10": [9.2, 10.2, 10.9], "rev-vdW-DF2": [10.3, 11.1, 11.7], "optB88-vdW": [10.9, 11.6, 12.1], "spread": [1.7, 1.4, 1.2]}}}, "fastest_reaction_by_r²SCAN+rVV10_at_250_C": {"equation": "H₂ → H* + H*", "sort": "scission of its H–H bond", "lengths_at_its_top_Å": {"H–H, parting": 1.06}, "bader_charge_of_the_gas's_atoms_at_its_end_e": -0.98, "barrier_eV": {"r²SCAN+rVV10": 0.05, "rev-vdW-DF2": 0.07, "optB88-vdW": 0.08, "spread": "0.03 eV"}, "top_eV": {"r²SCAN+rVV10": -0.45, "rev-vdW-DF2": -0.34, "optB88-vdW": -0.27, "spread": "0.18 eV (40%)"}, "reaction_energy_eV": {"r²SCAN+rVV10": -1.62, "rev-vdW-DF2": -1.41, "optB88-vdW": -1.33, "spread": "0.29 eV (18%)"}, "vibrations": "calculated"}, "log10_rate_of_the_fastest_reaction_per_site_per_second": {"r²SCAN+rVV10": [6.3, 6.2, 6.2], "rev-vdW-DF2": [6.3, 6.2, 6.1], "optB88-vdW": [6.2, 6.2, 6.1], "spread": [0.1, 0.0, 0.1]}}}, "co_reactant_on_what_the_precursor_leaves_at_250_C": {"SiOCH": {"the_fragment": "It's the product of O–H* + Mo(C₆H₆)₂ → O–Mo(C₆H₆)(C₆H₆·H)*. The fragment is taken as given. By r²SCAN+rVV10 at 250 °C and 10 Pa it forms at 10^-7.2 s⁻¹ for each site, and falls back at 10^2.9 s⁻¹. ·H₂ marks a ligand that has taken up two hydrogens. An atom that is called the face's may be the fragment's.", "cell": "1.45 nm², 134 atoms before the gas, 1×1 k-points and 540 eV", "whole_molecule": {"held_by": "no bond or hydrogen bond, going by distances", "shortest_distances_Å": {"its H to the face's H": 2.39}, "bader_charge_of_the_bound_molecule_e": 0.0, "binding_energy_eV": {"r²SCAN+rVV10": -0.06, "rev-vdW-DF2": -0.07, "optB88-vdW": -0.09, "HSE06-D3(BJ)": -0.08, "ωB97M-V": -0.08, "spread": "0.03 eV"}, "vibrations": "calculated", "desorption": {"log10_prefactor_per_second_at_250_C": 12.5, "log10_rate_constant_per_second": {"r²SCAN+rVV10": [12.9, 12.8, 12.8], "rev-vdW-DF2": [12.8, 12.8, 12.7], "optB88-vdW": [12.6, 12.6, 12.6], "HSE06-D3(BJ)": [12.6, 12.6, 12.6], "ωB97M-V": [12.7, 12.7, 12.6], "spread": [0.3, 0.2, 0.2]}}}, "fastest_reaction_by_r²SCAN+rVV10_at_250_C": {"equation": "Mo(C₆H₆)(C₆H₆·H)* + H₂ → Mo(C₆H₆·H)(H₂)* + C₆H₆, with the co-reactant's H–H bond parted", "sort": "displacement of the fragment's C₆H₆", "lengths_at_its_top_Å": {"Mo–C, parting": 2.42, "Mo–H, forming": 2.49}, "barrier_eV": {"r²SCAN+rVV10": 0.78, "optB88-vdW": 0.78, "HSE06-D3(BJ)": 0.84, "ωB97M-V": 0.92}, "top_eV": {"r²SCAN+rVV10": 0.72, "rev-vdW-DF2": 0.73, "optB88-vdW": 0.69, "HSE06-D3(BJ)": 0.75, "ωB97M-V": 0.84, "spread": "0.15 eV (21%)"}, "reaction_energy_with_the_by_product_in_the_gas_eV": {"r²SCAN+rVV10": 0.62, "rev-vdW-DF2": 0.59, "optB88-vdW": 0.67, "HSE06-D3(BJ)": 0.63, "ωB97M-V": 0.81, "spread": "0.22 eV (35%)"}, "the_same_with_the_product_settled_to_a_lower_form_which_the_rates_do_not_use_eV": {"r²SCAN+rVV10": 0.43, "rev-vdW-DF2": 0.42, "optB88-vdW": 0.46, "HSE06-D3(BJ)": 0.42, "ωB97M-V": 0.58, "spread": "0.16 eV (37%)"}, "vibrations": "calculated", "log10_prefactor_per_second_at_250_C": 11.2}, "log10_rate_of_the_fastest_reaction_per_site_per_second": {"r²SCAN+rVV10": [-4.8, -3.0, -1.7], "rev-vdW-DF2": [-4.9, -3.1, -1.9], "optB88-vdW": [-4.4, -2.7, -1.5], "HSE06-D3(BJ)": [-3.3, -2.0], "ωB97M-V": [-6.2, -4.2, -2.7]}, "other_reactions": [{"equation": "Mo(C₆H₆)(C₆H₆·H)* + H₂ → MoH(C₆H₆)* + C₆H₆·H₂", "doubts": ["Some of these results are doubtful; see the notes after them."], "r²SCAN+rVV10": {"reaction_energy_with_the_by_product_in_the_gas_eV": 1.12, "the_same_with_the_product_settled_to_a_lower_form_which_the_rates_do_not_use_eV": 0.99}, "notes_on_the_results": {"doubts": ["Another proposed path, which might be lower, came to nothing in DFT."]}}]}}, "comparison": {"about": "These are calculated steps on ideal slabs, and no forecast of whether or where a film grows, even where the methods agree. A rule that we built on such steps called 22 of 50 published cases of selective deposition rightly (44%), where always saying “no selectivity” gets 25. What follows comes from the same states as the rates above. The precursor's uptake is how often an empty site gains it for at least a second. Where the bound molecule stays that long, every collision is assumed to count, less any that a calculated saddle before that state turns back. Otherwise it's the collisions times the chance of its likeliest reaction that leaves its central atom there. It has a range where a product can fall back or carry that atom off, or where the whole molecule, if it ignored its neighbours, would fill most sites but leaves within a second, as the further step that uses that state up takes a second or no time. Where r²SCAN+rVV10 has a by-product leave within that second, its calculated exit is the further step, and gives no range.", "log10_of_the_precursor's_uptake_on_Mo(110)_over_that_on_SiOCH": {"r²SCAN+rVV10": [13.5, "11.3 to 14.2", "10.2 to 14.8"], "rev-vdW-DF2": [14.7, "12.0 to 15.2", "10.8 to 15.6"], "optB88-vdW": [10.6, "9.0 to 11.8", "8.3 to 12.7"], "spread": [4.1, 3.4, 2.9]}, "at_250_C": "By r²SCAN+rVV10, on Mo(110) the precursor binds by 4.5 eV and stays, and is assumed to be taken up at every collision, which is an upper limit, as any barrier on its way in is left out. On Mo(110) its bound state already has a bond far longer than in the gas, and so is partly reacted. On SiOCH the precursor is taken up by reacting (O–H* + Mo(C₆H₆)₂ → O–Mo(C₆H₆)(C₆H₆·H)*), at under 10^-10 s⁻¹, or at about 10^-7 s⁻¹ if that product, which can fall back, is used up at once. On SiOCH that reaction may have an easier way than the one that is given, so the rate may be too low. Its calculated uptake is at least tenfold faster on Mo(110) by all 3 methods."}, "run_times": {"about": "Measured hours of all the calculations that this pair draws on, most of which other records share. A card is a GPU.", "programs": ["dft", "dft", "PET-MAD-S 1.6.0", "simple-dftd3 1.7"], "r²SCAN+rVV10": {"core_hours": 792.08}, "rev-vdW-DF2": {"core_hours": 34.11}, "optB88-vdW": {"core_hours": 35.54}, "HSE06-D3(BJ)": {"core_hours": 40.02, "card_hours": 0.01}, "ωB97M-V": {"core_hours": 116.74, "card_hours": 0.01}, "searches, and other runs": {"core_hours": 274.75, "card_hours": 0.2}}}